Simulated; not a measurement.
{"formula": "Cs3VO2(SO4)2", "space_group": "P2/c", "property": "refractive index and optical absorption", "method": {"name": "r²SCAN by independent particles, moved to HSE06's gap, without excitons, local fields, phonons or spin–orbit coupling", "program": "dft", "known_error": "In our tests on 54 crystals with direct gaps over 1.2 eV, it missed the refractive index measured below the gap by 3% on average, while Abbe numbers were about a quarter too high, and absorption near the edge was often only half the measured."}, "notes": ["The onsets share the error of HSE06's gap. In our tests on 35 oxides of early transition metals to which it gave over 4 eV, HSE06's gap was always wider than the measured one, mostly an edge of absorption, by 1.0 eV on average.", "Coordinates of k are in the reciprocal axes of the conventional cell.", "The remaining notes are on the crystal's structure and ground state.", "In a chromate or an alkali metal's vanadate, the gap in r²SCAN can be too wide, as four were by 15 to 23% in our tests."], "values": {"refractive_index_at_long_wavelengths": 1.61, "electronic_permittivity": 2.59, "refractive_index_at_589_nm": 1.63, "refractive_index_at_589_nm_by_polarisation": {"at 18° from a": 1.6, "at 38° from c": 1.64, "along b": 1.64}, "birefringence_at_long_wavelengths": 0.036, "birefringence_at_589_nm": 0.039, "abbe_number": 47, "onset_of_direct_absorption_at_1_per_μm_eV": 5.06, "onset_above_band_gap_eV": 0.2, "onset_of_direct_absorption_at_10_per_μm_eV": 5.11, "direct_absorption_at_589_nm_per_μm": 0, "efficiency_of_an_ideal_solar_cell_0.5_μm_thick_by_direct_absorption_percent": 0.0}, "structure": {"cell": {"a": 12.153, "b": 8.791, "c": 12.681, "beta": 110.1}, "sites": [["Cs", "2e", 0, 0.1164, 0.25], ["Cs", "2f", 0.5, 0.3144, 0.25], ["Cs", "4g", 0.0127, 0.2858, 0.9523], ["Cs", "4g", 0.3817, 0.151, 0.8554], ["V", "4g", 0.3229, 0.3231, 0.4746], ["S", "4g", 0.1835, 0.4859, 0.2983], ["S", "4g", 0.238, 0.0252, 0.5611], ["O", "4g", 0.1338, 0.4133, 0.1893], ["O", "4g", 0.1524, 0.397, 0.3876], ["O", "4g", 0.1582, 0.001, 0.1239], ["O", "4g", 0.1511, 0.355, 0.7973], ["O", "4g", 0.191, 0.039, 0.9475], ["O", "4g", 0.2401, 0.2009, 0.5492], ["O", "4g", 0.3157, 0.4675, 0.3459], ["O", "4g", 0.3576, 0.0252, 0.1222], ["O", "4g", 0.3961, 0.1921, 0.4374], ["O", "4g", 0.4109, 0.4154, 0.5797]], "relaxed_in": "r²SCAN", "starting_structure": "a calculated one from the Materials Cloud three-dimensional crystals database, as copied in the data set Massive Atomic Diversity"}, "ground_state": {"method": "r²SCAN", "program": "dft", "energy_above_hull_meV_per_atom": 6, "magnetic_order": "none"}, "notes_on_the_results": {"notes": ["Every transition is moved up by 1.40 eV, which makes the least direct gap 4.86 eV, as in HSE06. That is also its band gap.", "The transition across r²SCAN's least direct gap, at the zone-boundary point k = (0, 0.5, 0), is forbidden or nearly so: its Kane energy 2|p|²/m is under 0.01 eV. The first transition at that point whose mean Kane energy is 1 eV or more lies 1.51 eV higher.", "Some polarisation reaches 1 per μm at 5.06 eV, and at 5.53 eV all of them do, a spread of 0.47 eV. The first polarisation lies along b and the last at 38° from c, 90° apart. In between, the strongest absorption falls back to 0.04 per μm, at 5.25 eV.", "Up to 12 eV, the mean ε₂, smoothed by 0.1 eV, has 8 peaks, of which the lowest in energy and the most prominent are 0.27 at 5.1 eV, 1.8 at 6.4 eV, 2.7 at 7.0 eV and 2.2 at 9.8 eV."]}, "run_times": {"this_property": ["HSE06 single point with band energies (64 atoms, 6 k-points, bands at 8 k-points): 2.6 min on 32 vCPUs (Intel Xeon).", "r²SCAN single point with independent-particle optics (64 atoms, 18 k-points, 487 bands, k·p interpolation between the k-points): 2.6 min on 16 vCPUs (Intel Xeon).", "r²SCAN single point with independent-particle optics (64 atoms, 18 k-points, 1 k-point for the optics, 134 empty bands): 33 s on 16 vCPUs (AMD EPYC).", "Together these used 2.2 vCPU-hours."]}}